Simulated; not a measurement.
{"material": "amorphous SiO₂/largely crystalline HfO₂ with an oxide layer of 75% Nb and 25% Ge", "family": "dipole layers between amorphous silica and largely crystalline hafnia", "design": {"dopant": "Ge", "codopant": "Nb", "share": 75}, "added_cations_1e14_per_cm2": {"Ge": 1.81, "Nb": 5.44}, "method": "Learned potentials made this structure. NEP89 quenched the two films, and PET-MAD relaxed them, and then, with every mass set to 25 u, melted the middle of the stack at 5000 K, held it at 3200 K for 4.5 ps, cooled it to 1400 K in 9 ps and then to 100 K, and relaxed it. r²SCAN at 500 eV (PAW, Γ point, dipole correction) then relaxed it for up to 12 steps, towards 0.12 eV/Å. Atoms tagged 0 stayed where the potentials put them, and those tagged 2 moved as one body. The undoped stacks' and crystalline oxides' values were calculated beforehand in the DFT code, with the same PAW files. A threshold shift is the vacuum step of a blank, which is the same stack with a layer of HfO₂, less this stack's.", "check_against_measurements": "This method missed its check: for six elements, differences between mean shifts were 0.32 V off, where 0.25 was allowed and predicting no change gives 0.44. That supports a large change's direction, and not its size. The other quantities are unchecked. No measured shift was compared for Ge. No measured shift was compared for Nb.", "limits": "There is no silicon channel, gate metal or fixed charge, and the layer was put at the interface by hand. The potentials have no explicit long-range electrostatics. PET-MAD's energies favour large dipoles more than r²SCAN's do, so it probably exaggerates differences between layers. The slab's free faces can set its gap. The melt's height is fixed by an assumed volume for each oxide, which the added thickness mostly repeats.", "note": "This is one small glass. Its step scatters from glass to glass by 0.6 to 1.2 V, depending on the layer, so only the mean of many is a prediction. A state's shares are as the DFT code divides it among the atoms, and another division would give other shares.", "zero_of_the_shifts": "The blank only adds HfO₂ to HfO₂, which should shift nothing, yet its vacuum step lies 0.26 ± 0.05 V from that of the stack with no layer, for an unknown cause. So the zero of these shifts is unsure by about that much, and those from the blank were mostly more negative than the measured ones. This layer's mean shift is negative from the blank and positive from the stack with no layer, so the calculation doesn't show which way it moves a threshold.", "threshold_shift_of_all_cells_V": {"mean": -0.16, "standard_error": 0.061, "cells": 126, "mean_from_the_stack_with_no_layer": 0.1}, "r2SCAN": {"vacuum_step_hafnia_less_silica_eV": -1.653, "slab_gap_eV": 3.366, "highest_filled_state_shares": {"O": 0.94, "Si": 0.0, "Hf": 0.05, "Nb": 0.01, "Ge": 0.0}, "lowest_empty_state_shares": {"O": 0.32, "Si": 0.0, "Hf": 0.06, "Nb": 0.62, "Ge": 0.0}, "threshold_shift_V": 0.082, "largest_force_left_eV_per_angstrom": 0.081, "dopants": {"Ge": {"effective_coordination_number": 3.98, "oxygen_bond_angstrom": 1.761, "share_of_its_oxygens_on_Si": 0.25, "share_of_its_oxygens_on_Hf": 0.38}, "Nb": {"effective_coordination_number": 4.85, "oxygen_bond_angstrom": 1.922, "share_of_its_oxygens_on_Si": 0.27, "share_of_its_oxygens_on_Hf": 0.46}}, "Si_O_Si_bridges": 43, "oxygens_on_one_Si": 10, "O_O_bonds": 0}, "structure_from_the_learned_potentials": {"cell_angstrom": [10.5, 10.5, 30.0], "elements": "O Si Si O O Si Si O O Si O O O O O O Si Si O O O O O Si O O O O O Si O O Si Si Si O O O O O Si O Si O O Si O Si O O O O O O Si Si Si O Si O Si O O O O O Si Si Si O O O O O O O Hf O O Hf Hf O Hf O Hf O O Hf O O O Hf O O Hf O Hf O O Hf O O O O Hf O O O Hf Hf O O O Hf O Hf O Hf O O O Hf O Hf O Hf O O O Hf O O Hf O O Hf O Hf O O O Hf O O Nb Nb Nb O O O Ge O O O Nb O O O O Nb O O O O Nb O O O O O Ge", "tags": "011101101001001000001100111100000101100011010011010001100011010011011000122121121211212112122221111211222212211222212111211221121211122122112122111111111111111111111111111", "positions_angstrom": [[3.617, 1.126, 7.583], [7.996, 0.745, 12.068], [5.988, 3.09, 12.133], [8.491, 1.121, 10.578], [2.63, 7.328, 5.756], [4.856, 10.142, 15.002], [1.689, 1.146, 10.934], [6.095, 4.151, 5.993], [5.458, 9.275, 13.771], [1.507, 3.139, 6.379], [9.418, 0.23, 6.21], [1.983, 8.236, 10.238], [2.141, 4.634, 6.14], [0.182, 6.115, 6.202], [5.913, 3.032, 10.488], [10.441, 2.784, 6.046], [6.279, 2.517, 6.183], [1.749, 6.162, 6.532], [7.219, 9.412, 7.061], [8.988, 1.961, 8.133], [2.323, 10.368, 11.7], [6.871, 7.238, 12.633], [2.459, 2.173, 5.482], [8.832, 9.543, 7.162], [0.48, 6.219, 13.183], [2.86, 7.635, 12.639], [5.019, 8.52, 11.306], [0.619, 8.841, 12.59], [9.32, 8.074, 6.766], [2.61, 7.685, 8.852], [4.846, 8.746, 6.523], [6.202, 2.205, 7.782], [6.778, 5.261, 6.983], [6.163, 8.716, 12.447], [9.443, 6.507, 7.138], [0.486, 0.887, 9.875], [6.582, 4.527, 12.643], [1.699, 2.822, 7.974], [9.465, 6.393, 8.769], [7.808, 2.2, 5.731], [10.171, 7.567, 12.76], [5.691, 6.068, 10.7], [3.26, 8.761, 6.299], [9.606, 7.388, 11.248], [5.09, 1.649, 5.467], [9.194, 1.832, 6.508], [2.942, 1.692, 10.086], [2.039, 8.761, 11.8], [9.324, 9.931, 8.661], [8.14, 5.414, 10.894], [3.969, 6.852, 9.165], [2.619, 8.9, 7.777], [6.53, 4.688, 8.483], [7.323, 9.771, 12.034], [6.86, 5.846, 11.776], [3.077, 2.262, 8.61], [6.088, 8.315, 7.429], [6.265, 6.781, 6.939], [9.494, 6.064, 10.332], [9.2, 0.796, 13.159], [3.602, 1.123, 5.952], [1.144, 2.385, 11.841], [8.343, 5.433, 6.639], [1.749, 6.509, 8.14], [6.951, 1.867, 12.546], [4.2, 9.208, 19.929], [5.746, 3.326, 8.86], [9.466, 0.899, 9.319], [5.148, 7.44, 10.094], [5.972, 8.356, 9.062], [3.092, 10.142, 5.449], [4.138, 3.494, 8.71], [9.682, 7.358, 16.725], [0.313, 7.938, 22.527], [0.362, 9.69, 24.482], [8.302, 7.758, 19.318], [1.728, 9.688, 23.007], [5.894, 7.211, 18.33], [9.33, 10.193, 20.609], [6.976, 2.681, 23.026], [0.771, 4.461, 20.265], [5.565, 0.936, 22.537], [7.291, 1.077, 16.518], [3.282, 0.393, 17.63], [9.568, 4.432, 24.118], [1.683, 6.15, 20.972], [8.42, 9.685, 24.547], [10.38, 1.366, 20.463], [1.066, 0.793, 19.123], [8.088, 4.431, 22.739], [9.789, 3.63, 13.463], [6.976, 6.182, 23.025], [3.163, 9.686, 24.542], [8.422, 6.185, 24.547], [1.727, 2.687, 23.005], [5.887, 4.388, 19.158], [5.867, 7.837, 20.131], [4.207, 6.526, 20.443], [8.135, 5.232, 18.2], [6.98, 9.683, 23.021], [9.525, 5.71, 20.388], [6.727, 9.637, 20.871], [5.606, 2.681, 24.498], [5.561, 4.431, 22.539], [1.726, 6.188, 23.007], [2.842, 7.938, 22.723], [9.548, 3.16, 19.989], [8.091, 7.933, 22.734], [9.566, 7.934, 24.117], [4.385, 4.553, 20.401], [6.893, 6.122, 20.953], [5.562, 7.927, 22.539], [8.421, 2.681, 24.551], [9.569, 0.935, 24.116], [5.607, 6.18, 24.498], [2.965, 0.425, 19.573], [0.311, 4.436, 22.526], [6.146, 1.02, 20.263], [7.884, 9.706, 16.199], [3.35, 3.068, 15.711], [0.364, 2.687, 24.483], [2.343, 4.473, 17.166], [1.488, 2.628, 17.287], [4.31, 4.435, 24.12], [5.606, 9.684, 24.488], [2.52, 7.824, 20.099], [7.026, 2.697, 20.924], [2.845, 0.936, 22.721], [1.464, 2.658, 20.977], [4.31, 7.934, 24.12], [0.367, 7.793, 19.445], [7.028, 6.754, 15.85], [6.029, 5.5, 17.289], [2.841, 4.44, 22.723], [0.362, 6.185, 24.484], [9.501, 8.325, 20.779], [0.316, 0.941, 22.525], [4.311, 0.934, 24.118], [2.752, 4.274, 19.367], [1.852, 9.571, 20.904], [8.093, 0.934, 22.731], [7.851, 4.472, 20.105], [3.164, 2.686, 24.534], [3.164, 6.188, 24.539], [0.701, 4.174, 12.307], [2.081, 1.372, 16.067], [2.523, 6.263, 14.074], [0.868, 1.754, 14.686], [9.09, 7.935, 13.922], [0.591, 5.25, 18.299], [9.707, 2.066, 14.267], [8.738, 2.103, 15.699], [4.207, 5.489, 14.38], [5.802, 0.912, 15.306], [2.809, 9.021, 16.597], [4.725, 2.95, 13.173], [6.043, 3.91, 15.856], [1.682, 5.354, 15.51], [4.328, 1.804, 20.118], [9.612, 6.526, 18.458], [6.86, 1.171, 18.432], [2.588, 7.986, 18.116], [2.367, 4.649, 12.793], [3.334, 0.194, 14.909], [8.316, 7.986, 15.631], [2.417, 7.827, 15.233], [1.255, 10.147, 16.38], [4.086, 5.35, 17.231], [4.721, 9.08, 16.237], [0.183, 4.995, 10.674], [4.686, 3.777, 14.763]]}, "structure_after_r2SCAN": {"cell_angstrom": [10.5, 10.5, 30.0], "elements": "O Si Si O O Si Si O O Si O O O O O O Si Si O O O O O Si O O O O O Si O O Si Si Si O O O O O Si O Si O O Si O Si O O O O O O Si Si Si O Si O Si O O O O O Si Si Si O O O O O O O Hf O O Hf Hf O Hf O Hf O O Hf O O O Hf O O Hf O Hf O O Hf O O O O Hf O O O Hf Hf O O O Hf O Hf O Hf O O O Hf O Hf O Hf O O O Hf O O Hf O O Hf O Hf O O O Hf O O Nb Nb Nb O O O Ge O O O Nb O O O O Nb O O O O Nb O O O O O Ge", "tags": "011101101001001000001100111100000101100011010011010001100011010011011000122121121211212112122221111211222212211222212111211221121211122122112122111111111111111111111111111", "positions_angstrom": [[3.617, 1.126, 7.583], [8.065, 0.686, 12.039], [6.038, 3.008, 12.092], [8.587, 1.145, 10.587], [2.63, 7.328, 5.756], [5.013, 10.054, 14.979], [1.711, 1.1, 10.895], [6.095, 4.151, 5.993], [5.656, 9.213, 13.757], [1.507, 3.139, 6.379], [9.418, 0.23, 6.21], [1.97, 8.219, 10.229], [2.141, 4.634, 6.14], [0.182, 6.115, 6.202], [5.943, 2.98, 10.459], [10.441, 2.784, 6.046], [6.279, 2.517, 6.183], [1.749, 6.162, 6.532], [7.219, 9.412, 7.061], [8.988, 1.961, 8.133], [2.342, 10.331, 11.678], [6.947, 7.166, 12.574], [2.459, 2.173, 5.482], [8.832, 9.543, 7.162], [0.529, 6.132, 13.136], [2.903, 7.576, 12.584], [5.068, 8.474, 11.318], [0.661, 8.775, 12.59], [9.32, 8.074, 6.766], [2.61, 7.685, 8.852], [4.846, 8.746, 6.523], [6.202, 2.205, 7.782], [6.778, 5.261, 6.983], [6.274, 8.656, 12.394], [9.443, 6.507, 7.138], [0.549, 0.843, 9.792], [6.611, 4.456, 12.601], [1.699, 2.822, 7.974], [9.465, 6.393, 8.769], [7.808, 2.2, 5.731], [10.227, 7.486, 12.717], [5.715, 6.028, 10.662], [3.26, 8.761, 6.299], [9.659, 7.311, 11.217], [5.09, 1.649, 5.467], [9.194, 1.832, 6.508], [2.972, 1.683, 10.086], [2.07, 8.725, 11.786], [9.324, 9.931, 8.661], [8.173, 5.334, 10.861], [3.969, 6.852, 9.165], [2.619, 8.9, 7.777], [6.53, 4.688, 8.483], [7.42, 9.703, 11.925], [6.888, 5.772, 11.729], [3.077, 2.262, 8.61], [6.088, 8.315, 7.429], [6.265, 6.781, 6.939], [9.526, 5.99, 10.304], [9.244, 0.704, 13.159], [3.602, 1.123, 5.952], [1.103, 2.304, 11.802], [8.343, 5.433, 6.639], [1.749, 6.509, 8.14], [6.996, 1.785, 12.513], [4.35, 9.077, 19.81], [5.746, 3.326, 8.86], [9.507, 0.897, 9.298], [5.167, 7.413, 10.085], [5.972, 8.356, 9.062], [3.092, 10.142, 5.449], [4.138, 3.494, 8.71], [9.826, 7.144, 16.6], [0.473, 7.765, 22.42], [0.522, 9.517, 24.375], [8.473, 7.596, 19.176], [1.888, 9.515, 22.9], [6.053, 7.076, 18.232], [9.506, 9.989, 20.564], [7.137, 2.508, 22.919], [0.924, 4.287, 20.158], [5.725, 0.763, 22.43], [7.484, 0.879, 16.512], [3.416, 0.301, 17.518], [9.728, 4.259, 24.011], [1.84, 5.972, 20.867], [8.58, 9.512, 24.44], [10.518, 1.185, 20.362], [1.176, 0.597, 19.015], [8.248, 4.258, 22.632], [9.853, 3.556, 13.494], [7.137, 6.009, 22.918], [3.323, 9.513, 24.434], [8.582, 6.012, 24.44], [1.888, 2.514, 22.897], [6.026, 4.226, 19.059], [6.001, 7.687, 20.03], [4.356, 6.376, 20.337], [8.294, 5.058, 18.099], [7.14, 9.51, 22.914], [9.67, 5.532, 20.289], [6.896, 9.46, 20.775], [5.767, 2.508, 24.391], [5.721, 4.258, 22.432], [1.886, 6.015, 22.9], [3.003, 7.765, 22.616], [9.695, 2.99, 19.886], [8.251, 7.76, 22.627], [9.727, 7.761, 24.01], [4.532, 4.402, 20.308], [7.055, 5.966, 20.843], [5.722, 7.754, 22.432], [8.581, 2.508, 24.444], [9.729, 0.762, 24.009], [5.767, 6.007, 24.391], [3.097, 0.279, 19.455], [0.471, 4.264, 22.419], [6.27, 0.844, 20.2], [8.02, 9.506, 16.204], [3.473, 2.99, 15.632], [0.524, 2.514, 24.376], [2.478, 4.352, 17.063], [1.626, 2.5, 17.222], [4.47, 4.262, 24.012], [5.766, 9.511, 24.381], [2.656, 7.668, 19.992], [7.161, 2.526, 20.827], [3.005, 0.763, 22.614], [1.621, 2.468, 20.861], [4.47, 7.761, 24.012], [0.513, 7.603, 19.367], [7.125, 6.591, 15.762], [6.149, 5.352, 17.212], [3.001, 4.267, 22.616], [0.523, 6.012, 24.377], [9.626, 8.118, 20.685], [0.476, 0.768, 22.418], [4.471, 0.761, 24.011], [2.91, 4.117, 19.274], [2.017, 9.41, 20.805], [8.254, 0.761, 22.624], [8.004, 4.299, 19.997], [3.324, 2.514, 24.427], [3.324, 6.015, 24.432], [0.72, 4.099, 12.27], [2.228, 1.279, 15.978], [2.588, 6.163, 13.982], [1.0, 1.651, 14.597], [9.122, 7.838, 13.846], [0.745, 5.081, 18.206], [9.826, 1.96, 14.244], [8.917, 1.931, 15.716], [4.282, 5.41, 14.263], [5.964, 0.804, 15.338], [2.913, 8.919, 16.48], [4.77, 2.853, 13.112], [6.156, 3.852, 15.726], [1.779, 5.258, 15.44], [4.464, 1.643, 20.011], [9.762, 6.354, 18.342], [7.066, 0.999, 18.413], [2.7, 7.912, 18.025], [2.406, 4.523, 12.736], [3.495, 0.098, 14.831], [8.418, 7.805, 15.573], [2.488, 7.712, 15.151], [1.382, 10.054, 16.264], [4.207, 5.259, 17.156], [4.832, 8.96, 16.174], [0.204, 4.91, 10.629], [4.783, 3.715, 14.669]]}, "run_times": ["melt and quench of 2 cells with the learned potential PET-MAD, 64 runs (171 atoms): 3,231 to 6,951 s each on 4 vCPUs (AMD EPYC).", "r²SCAN relaxation, 127 runs (171 atoms): 97 to 907 s each on 16 vCPUs (AMD EPYC, Intel Xeon).", "HSE06 single point, 4 runs (171 atoms): 388 to 1,281 s each on 16 vCPUs (AMD EPYC, Intel Xeon)."]}